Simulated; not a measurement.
{"formula": "P", "space_group": "P-1", "property": "spin–orbit splittings at the band edges", "method": {"name": "r²SCAN with spin–orbit coupling", "program": "dft", "known_error": "In our tests on 11 semiconductors with no atom heavier than tellurium, r²SCAN's split-off energies were typically 5% under the measured ones (in Carrier and Wei, arXiv:cond-mat/0403409), while its gaps are usually too narrow, and its spin splittings have had only one test against measurement (Sakano et al., arXiv:1205.3005)."}, "notes": ["The bands, and so the gap, were made self-consistent with spin–orbit coupling, with no atom moved.", "The crystal has an inversion, which with time reversal keeps every level twofold, so no band's spins are split.", "Coordinates of k are in the reciprocal axes of the conventional cell.", "The remaining notes are on the crystal's structure and ground state.", "The gap in r²SCAN+rVV10 is typically 20 to 30% too narrow, by our tests."], "values": {"r²SCAN_gap_without_the_coupling_eV": 1.84, "r²SCAN_gap_with_the_coupling_eV": 1.84, "valence_top_at": "zone-boundary point k = (0, 0.5, 0)", "conduction_bottom_at": "near k = (0.09, −0.58, 0.24)", "valence_spin_splitting_meV": 0, "valence_spin_splitting_coefficient_α_eV_Å": 0, "conduction_spin_splitting_meV": 0, "conduction_spin_splitting_coefficient_α_eV_Å": 0}, "measured": ["Measured on P (bulk phosphorene (black phosphorus)): band gap 0.3 eV (298 K, bulk).", "Measured on P (orthorhombic black phosphorus (A17), Cmce): band gap 0.35 eV.", "Measured on P (black phosphorus (orthorhombic), Cmce): band gap 0.33 eV (4.4 K, scanning tunneling spectroscopy)."], "structure": {"cell": {"a": 7.134, "b": 11.683, "c": 12.378, "alpha": 105.02, "beta": 107.14, "gamma": 96.34}, "sites": [["P", "2i", 0.0043, 0.4297, 0.3366], ["P", "2i", 0.0362, 0.9495, 0.4209], ["P", "2i", 0.0379, 0.1029, 0.3457], ["P", "2i", 0.0368, 0.4731, 0.7955], ["P", "2i", 0.0466, 0.9887, 0.8462], ["P", "2i", 0.0823, 0.4172, 0.0657], ["P", "2i", 0.1193, 0.8342, 0.9081], ["P", "2i", 0.1811, 0.27, 0.1345], ["P", "2i", 0.2306, 0.6586, 0.3328], ["P", "2i", 0.2343, 0.8273, 0.6478], ["P", "2i", 0.2421, 0.7242, 0.7733], ["P", "2i", 0.2506, 0.1858, 0.6565], ["P", "2i", 0.2574, 0.7756, 0.2233], ["P", "2i", 0.2899, 0.3689, 0.3291], ["P", "2i", 0.298, 0.2406, 0.848], ["P", "2i", 0.3635, 0.0808, 0.9055], ["P", "2i", 0.3842, 0.6705, 0.089], ["P", "2i", 0.4038, 0.4989, 0.1291], ["P", "2i", 0.4628, 0.5449, 0.3249], ["P", "2i", 0.4889, 0.9736, 0.7724], ["P", "2i", 0.4891, 0.0824, 0.65]], "relaxed_in": "r²SCAN+rVV10", "starting_structure": "a calculated one from the Materials Project"}, "ground_state": {"method": "r²SCAN+rVV10", "program": "dft", "energy_above_hull_meV_per_atom": 0, "magnetic_order": "none"}, "notes_on_the_results": {"notes": ["Without the coupling, neither edge is a threefold level that lies clear of the other bands, so no split-off energy is given."]}, "run_times": {"this_property": ["r²SCAN single point, 2 runs (42 atoms): 8 s (12 k-points) and 18 s (48 k-points) on 16 vCPUs (AMD EPYC).", "r²SCAN single point with band energies, 4 runs (42 atoms, 12 k-points): from 15 s (bands at 15 k-points) to 59 s (bands at 74 k-points) on 16 vCPUs, summing to 3.0 min.", "r²SCAN+SOC single point with band energies (42 atoms, 12 k-points, with a search for the band edges): 75 min on 16 vCPUs (AMD EPYC).", "Together these used 21 vCPU-hours."]}}